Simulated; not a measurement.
{"formula": "CsCu2I2Br", "space_group": "P2_1/m", "property": "Bader charges", "method": {"name": "r²SCAN+rVV10, with Bader's analysis of the density", "program": "our DFT code", "known_error": "In our tests on over 100 crystals, our DFT code's and VASP's mean charges of an element differed by 0.01 e in the median, and by about 0.3 e at most, in perchlorates, where our DFT code's match a calculation with all the electrons."}, "notes": ["A Bader charge is not an oxidation state: in a salt it's usually smaller, and in an alloy it also counts how the atoms share the space.", "Our own script averages the atoms' charges, and gives any maximum of the density on a bond between two like atoms of a non-metal or metalloid to those atoms.", "The values leave out spin–orbit coupling.", "The remaining notes are on the crystal's structure and ground state.", "r²SCAN binds monovalent Cu in halides too weakly against divalent Cu and the metal, by 0.3 to 0.5 eV for each Cu atom in our tests against measurement. So it makes the real CuCl, CuBr and CuI unstable, and halides with less Cu too stable.", "r²SCAN+rVV10 puts Cu's and Ag's filled d levels too high, so such a compound's gap is typically 1 to 2 eV too narrow, and can close."], "structure": {"cell": {"a": 7.94, "b": 6.059, "c": 8.207, "beta": 102.93}, "sites": [["Cs", "2e", 0.1599, 0.25, 0.3328], ["Cu", "4f", 0.3611, 0.5369, 0.8743], ["I", "2e", 0.1119, 0.25, 0.8567], ["I", "2e", 0.6599, 0.25, 0.403], ["Br", "2e", 0.606, 0.25, 0.8645]], "relaxed_in": "r²SCAN+rVV10", "starting_structure": "a calculated one from the Alexandria database"}, "values": {"mean_charges_e": {"Cs": 0.83, "Cu": 0.41, "I": -0.55, "Br": -0.54}, "mean_basin_volumes_Å3": {"Cs": 39.2, "Cu": 14.9, "I": 46.0, "Br": 31.4}}, "ground_state": {"method": "r²SCAN+rVV10", "program": "our DFT code", "energy_above_hull_meV_per_atom": 34, "magnetic_order": "none"}, "run_times": {"this_property": ["Our DFT code, r²SCAN+rVV10 single point with Bader charges (12 atoms, 96 k-points): 33 s on 16 vCPUs (Intel Xeon)."]}}